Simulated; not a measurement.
{"formula": "Rb2SeOF4", "space_group": "Cmcm", "property": "band gap under pressure", "method": {"name": "r²SCAN, from cells of slightly less and more volume with the shape and atoms relaxed, at 0 K", "program": "dft", "known_error": "In our tests of r²SCAN on nine mostly stiff crystals without moments, the gap's dE/d ln V was on average 1.0 eV from the measured one and its dE/dP 7 meV per GPa, though a soft crystal's error per GPa can be many times that."}, "notes": ["The remaining notes are on the crystal's structure and ground state.", "The gap of a halide in r²SCAN is typically 25 to 35% too narrow, by our tests."], "structure": {"cell": {"a": 6.222, "b": 13.742, "c": 6.782}, "sites": [["Rb", "4c", 0, 0.0468, 0.25], ["Rb", "4c", 0, 0.7393, 0.25], ["Se", "4c", 0, 0.3823, 0.25], ["O", "4c", 0, 0.2651, 0.25], ["F", "16h", 0.23, 0.388, 0.0462]], "relaxed_in": "r²SCAN", "starting_structure": "a guess, made by putting other elements into another crystal's structure, and relaxing or resizing it with learned potentials"}, "values": {"gap_slope_with_pressure_meV_per_GPa": 44.6, "gap_slope_with_log_volume_eV": -1.12, "least_direct_gap_slope_with_log_volume_eV": -1.06, "hydrostatic_bulk_modulus_GPa": 25.0}, "ground_state": {"method": "r²SCAN", "program": "dft", "energy_above_hull_meV_per_atom": 0, "band_gap_eV": 5.72, "magnetic_order": "none"}, "notes_on_the_results": {"notes": ["With 2% less and more volume (steps of 0.02 in ln V), and the shape and atoms relaxed, the pressure changes by +0.53 and −0.47 GPa, which is a bulk modulus of 25.0 GPa. Each 1% of volume changes a by 0.17%, b by 0.63% and c by 0.20%.", "The r²SCAN gap changes by +23 meV when squeezed and by −22 meV when stretched, so dE/d ln V is −1.12 eV and dE/dP is 44.6 meV per GPa.", "The least direct gap changes by +22 meV when squeezed and by −21 meV when stretched, so its dE/d ln V is −1.06 eV and its dE/dP is 42.5 meV per GPa."]}, "run_times": {"this_property": ["r²SCAN relaxation in a fixed cell, 8 runs (16 atoms, 144 k-points): from 13 s (4 steps) to 21 s (5 steps) on 16 vCPUs (Intel Xeon), summing to 2.2 min.", "r²SCAN single point with band energies, 3 runs (16 atoms, 36 k-points, bands at 38 k-points): 31 s each on 4 vCPUs (Intel Xeon), summing to 93 s.", "Together these used 41 vCPU-minutes."]}}